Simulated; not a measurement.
{"material": "amorphous Fe₄₈Co₂₂Si₁₉B₁₁", "nominal_atomic_percent": {"B": 11.0, "Co": 22.0, "Fe": 48.0, "Si": 19.0}, "how_its_cells_were_made": "The learned potential PET-OMat-S 1.0 cooled 4 melts of about 100 atoms (starting temperature 2500 to 3100 K) at 68 to 84 K/ps, with its pressure corrected to DFT's, to 45% of their starting temperature, and then to 300 K in a few ps. VASP, in r²SCAN at one k-point, with collinear spin from a ferromagnetic start, then relaxed each glass's atoms and volume at 0 K. So fast a quench leaves more disorder than a real glass has, and the composition may really crystallise or unmix.", "cell": "Number 3 of 4. One cell's values scatter about the glass's.", "atoms_in_the_cell": {"B": 11, "Co": 21, "Fe": 47, "Si": 19}, "structure": {"method": "A learned potential's quench, relaxed in r²SCAN by VASP.", "cubic_cell_side_angstrom": 10.213, "positions_angstrom": {"B": [[9.12, 5.41, 6.46], [10.19, 0.36, 5.41], [4.41, 3.25, 8.76], [6.67, 1.07, 3.12], [8.01, 0.44, 7.8], [6.49, 10.18, 8.57], [9.96, 7.87, 4.8], [1.2, 0.23, 1.28], [7.01, 2.94, 6.72], [3.48, 2.15, 9.92], [3.89, 9.41, 4.3]], "Co": [[5.28, 2.95, 0.27], [10.18, 5.76, 4.7], [4.93, 6.46, 7.88], [2.82, 2.31, 8.02], [1.97, 4.0, 3.23], [0.59, 2.21, 4.84], [1.05, 8.09, 8.92], [8.61, 5.39, 2.4], [2.5, 3.7, 5.78], [1.54, 1.86, 10.19], [5.57, 2.66, 2.55], [1.04, 1.92, 2.37], [4.95, 2.95, 6.8], [2.19, 10.21, 5.14], [9.75, 9.73, 7.42], [9.9, 8.99, 0.96], [8.24, 5.54, 9.9], [5.28, 6.9, 1.64], [9.28, 7.68, 2.98], [7.93, 2.83, 2.28], [9.56, 7.39, 6.66]], "Fe": [[2.76, 10.09, 2.66], [8.56, 3.85, 5.11], [6.92, 2.0, 8.53], [7.9, 9.77, 2.31], [1.04, 1.35, 7.05], [10.19, 5.66, 8.32], [8.75, 1.7, 6.38], [6.5, 4.85, 6.0], [1.86, 5.86, 9.75], [5.31, 6.28, 4.04], [9.41, 1.27, 1.11], [7.57, 6.3, 7.65], [4.27, 5.17, 10.1], [9.4, 1.86, 8.79], [0.29, 9.93, 3.29], [10.15, 6.63, 0.63], [0.29, 3.78, 6.63], [6.63, 1.07, 0.81], [3.3, 10.15, 0.17], [6.31, 0.73, 6.52], [6.0, 9.23, 4.81], [2.84, 5.9, 4.2], [4.74, 0.98, 8.76], [1.55, 5.98, 6.38], [10.02, 3.93, 0.69], [8.46, 3.95, 7.87], [3.45, 2.08, 1.79], [6.17, 4.4, 8.62], [8.73, 1.28, 3.88], [6.55, 4.88, 1.22], [6.67, 2.37, 4.75], [1.58, 7.9, 3.87], [4.5, 3.71, 4.43], [3.61, 7.86, 5.66], [3.07, 4.7, 8.0], [7.42, 8.7, 7.37], [8.47, 9.35, 5.1], [7.92, 6.64, 4.95], [5.8, 9.08, 10.21], [5.23, 9.77, 2.3], [2.55, 9.77, 7.89], [4.89, 8.99, 7.68], [7.77, 7.62, 0.9], [2.7, 6.17, 1.72], [8.21, 9.88, 9.72], [3.8, 7.7, 10.0], [4.73, 1.03, 4.3]], "Si": [[0.56, 0.03, 9.42], [4.34, 4.64, 2.28], [5.95, 7.31, 6.13], [1.25, 8.52, 6.29], [9.89, 3.58, 3.2], [3.85, 0.88, 6.47], [3.76, 7.89, 2.91], [9.01, 7.75, 8.99], [2.88, 7.28, 7.88], [6.78, 4.47, 3.61], [4.17, 5.38, 6.06], [7.83, 3.2, 0.03], [1.83, 8.27, 1.12], [6.13, 6.66, 9.73], [0.69, 5.88, 2.63], [2.19, 3.91, 0.93], [2.69, 2.0, 4.08], [1.04, 3.58, 8.82], [6.92, 7.73, 3.04]]}}, "density": {"method": "The volume that VASP's r²SCAN gave after the learned potential's quench.", "known_error": "Against 31 measured amorphous metals it was 3% high on average, and its root-mean-square error in a change was 9%.", "g_per_cm3": 7.04}}